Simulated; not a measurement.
{"formula": "C13H18ClNO2S", "space_group": "P-1", "property": "electric field gradients and quadrupole couplings", "method": {"name": "r²SCAN+rVV10", "program": "dft", "known_error": "In our tests on 74 crystals, 83 quadrupole couplings of various elements lay typically 10% from the measured ones, and within 25% four times in five, though small ones can be far off."}, "notes": ["The gradients are for atoms at rest. Vzz is the tensor's principal value of largest size. A coupling is the size of eQVzz/h, for the isotope's tabulated quadrupole moment Q (Stone, IAEA, INDC(NDS)-0833, 2021). A site's number counts its element's sites in the structure's order.", "Our tests had no ²H, and no ¹⁴N in a molecule. Where water or a CH₃, NH₃ or NH₄ group turns, a measured coupling is an average, and can be far smaller.", "The remaining notes are on the crystal's structure and ground state.", "In a crystal of molecules, the gap in r²SCAN+rVV10 was typically 35 to 45% narrower than by G₀W₀ in our tests."], "caution": "Some of these results are doubtful; see the notes after them.", "values": {"sites": {"C1": {"Vzz_1e21_V_per_m2": -0.67, "asymmetry": 0.81}, "C2": {"Vzz_1e21_V_per_m2": 3.39, "asymmetry": 0.24}, "C3": {"Vzz_1e21_V_per_m2": 2.8, "asymmetry": 0.12}, "C4": {"Vzz_1e21_V_per_m2": 2.71, "asymmetry": 0.11}, "C5": {"Vzz_1e21_V_per_m2": 0.46, "asymmetry": 0.65}, "C6": {"Vzz_1e21_V_per_m2": 0.76, "asymmetry": 0.87}, "C7": {"Vzz_1e21_V_per_m2": 0.73, "asymmetry": 0.59}, "C8": {"Vzz_1e21_V_per_m2": 3.07, "asymmetry": 0.24}, "C9": {"Vzz_1e21_V_per_m2": 3.14, "asymmetry": 0.2}, "C10": {"Vzz_1e21_V_per_m2": 0.85, "asymmetry": 0.56}, "C11": {"Vzz_1e21_V_per_m2": -2.1, "asymmetry": 0.2}, "C12": {"Vzz_1e21_V_per_m2": 3.07, "asymmetry": 0.35}, "C13": {"Vzz_1e21_V_per_m2": 4.83, "asymmetry": 0.09}, "H1": {"Vzz_1e21_V_per_m2": 2.67, "asymmetry": 0.03, "isotope": "2H", "quadrupole_coupling_size_MHz": 0.185, "highest_NQR_line_MHz": 0.14}, "H2": {"Vzz_1e21_V_per_m2": 2.88, "asymmetry": 0.07, "isotope": "2H", "quadrupole_coupling_size_MHz": 0.199, "highest_NQR_line_MHz": 0.153}, "H3": {"Vzz_1e21_V_per_m2": 2.77, "asymmetry": 0.01, "isotope": "2H", "quadrupole_coupling_size_MHz": 0.191, "highest_NQR_line_MHz": 0.144}, "H4": {"Vzz_1e21_V_per_m2": 2.71, "asymmetry": 0.03, "isotope": "2H", "quadrupole_coupling_size_MHz": 0.187, "highest_NQR_line_MHz": 0.142}, "H5": {"Vzz_1e21_V_per_m2": 2.89, "asymmetry": 0.07, "isotope": "2H", "quadrupole_coupling_size_MHz": 0.2, "highest_NQR_line_MHz": 0.153}, "H6": {"Vzz_1e21_V_per_m2": 2.75, "asymmetry": 0.02, "isotope": "2H", "quadrupole_coupling_size_MHz": 0.19, "highest_NQR_line_MHz": 0.143}, "H7": {"Vzz_1e21_V_per_m2": 2.67, "asymmetry": 0.03, "isotope": "2H", "quadrupole_coupling_size_MHz": 0.184, "highest_NQR_line_MHz": 0.14}, "H8": {"Vzz_1e21_V_per_m2": 2.74, "asymmetry": 0.02, "isotope": "2H", "quadrupole_coupling_size_MHz": 0.19, "highest_NQR_line_MHz": 0.143}, "H9": {"Vzz_1e21_V_per_m2": 2.76, "asymmetry": 0.03, "isotope": "2H", "quadrupole_coupling_size_MHz": 0.19, "highest_NQR_line_MHz": 0.144}, "H10": {"Vzz_1e21_V_per_m2": 2.77, "asymmetry": 0.04, "isotope": "2H", "quadrupole_coupling_size_MHz": 0.191, "highest_NQR_line_MHz": 0.145}, "H11": {"Vzz_1e21_V_per_m2": 2.76, "asymmetry": 0.06, "isotope": "2H", "quadrupole_coupling_size_MHz": 0.191, "highest_NQR_line_MHz": 0.146}, "H12": {"Vzz_1e21_V_per_m2": 2.77, "asymmetry": 0.03, "isotope": "2H", "quadrupole_coupling_size_MHz": 0.192, "highest_NQR_line_MHz": 0.145}, "H13": {"Vzz_1e21_V_per_m2": 2.79, "asymmetry": 0.05, "isotope": "2H", "quadrupole_coupling_size_MHz": 0.193, "highest_NQR_line_MHz": 0.147}, "H14": {"Vzz_1e21_V_per_m2": 2.66, "asymmetry": 0.03, "isotope": "2H", "quadrupole_coupling_size_MHz": 0.184, "highest_NQR_line_MHz": 0.14}, "H15": {"Vzz_1e21_V_per_m2": 2.55, "asymmetry": 0.07, "isotope": "2H", "quadrupole_coupling_size_MHz": 0.176, "highest_NQR_line_MHz": 0.135}, "H16": {"Vzz_1e21_V_per_m2": 2.76, "asymmetry": 0.03, "isotope": "2H", "quadrupole_coupling_size_MHz": 0.19, "highest_NQR_line_MHz": 0.144}, "H17": {"Vzz_1e21_V_per_m2": 2.71, "asymmetry": 0.04, "isotope": "2H", "quadrupole_coupling_size_MHz": 0.187, "highest_NQR_line_MHz": 0.142}, "H18": {"Vzz_1e21_V_per_m2": 3.15, "asymmetry": 0.21, "isotope": "2H", "quadrupole_coupling_size_MHz": 0.218, "highest_NQR_line_MHz": 0.175}, "O1": {"Vzz_1e21_V_per_m2": 11.7, "asymmetry": 0.3, "isotope": "17O", "quadrupole_coupling_size_MHz": 7.21, "highest_NQR_line_MHz": 2.13}, "O2": {"Vzz_1e21_V_per_m2": 12.1, "asymmetry": 0.16, "isotope": "17O", "quadrupole_coupling_size_MHz": 7.5, "highest_NQR_line_MHz": 2.24}, "N": {"Vzz_1e21_V_per_m2": -10.3, "asymmetry": 0.31, "isotope": "14N", "quadrupole_coupling_size_MHz": 5.09, "highest_NQR_line_MHz": 4.21}, "S": {"Vzz_1e21_V_per_m2": 3.35, "asymmetry": 0.15, "isotope": "33S", "quadrupole_coupling_size_MHz": 5.62, "highest_NQR_line_MHz": 2.82}, "Cl": {"Vzz_1e21_V_per_m2": 33.0, "asymmetry": 0.01, "Vzz_axis": "towards a neighbouring C", "isotope": "35Cl", "quadrupole_coupling_size_MHz": 65.1, "highest_NQR_line_MHz": 32.6}}}, "structure": {"cell": {"a": 6.572, "b": 9.551, "c": 11.087, "alpha": 78.38, "beta": 81.93, "gamma": 73.28}, "sites": [["C", "2i", -0.0197, 0.2715, 0.3101], ["C", "2i", 0.0229, 0.8058, 0.1583], ["C", "2i", 0.0522, 0.1037, 0.7516], ["C", "2i", 0.085, 0.2982, 0.8483], ["C", "2i", 0.0777, 0.2612, 0.1779], ["C", "2i", 0.1001, 0.3441, 0.3766], ["C", "2i", 0.2166, 0.8207, 0.0732], ["C", "2i", 0.229, 0.1157, 0.6705], ["C", "2i", 0.2602, 0.3146, 0.766], ["C", "2i", 0.3151, 0.1811, 0.1741], ["C", "2i", 0.3316, 0.2229, 0.6774], ["C", "2i", 0.3366, 0.2631, 0.3724], ["C", "2i", 0.4372, 0.2509, 0.2408], ["H", "2i", 0.0154, 0.8397, 0.6376], ["H", "2i", 0.0319, 0.9757, 0.2568], ["H", "2i", -0.005, 0.2042, 0.133], ["H", "2i", 0.0351, 0.3431, 0.473], ["H", "2i", 0.0286, 0.3695, 0.9175], ["H", "2i", 0.0562, 0.3732, 0.124], ["H", "2i", 0.0826, 0.4602, 0.3334], ["H", "2i", 0.1874, 0.6662, 0.6895], ["H", "2i", 0.1892, 0.9305, 0.0149], ["H", "2i", 0.2646, 0.737, 0.0134], ["H", "2i", 0.2843, 0.0434, 0.602], ["H", "2i", 0.3503, 0.8082, 0.1268], ["H", "2i", 0.3409, 0.3975, 0.7704], ["H", "2i", 0.3377, 0.066, 0.2218], ["H", "2i", 0.3561, 0.1477, 0.418], ["H", "2i", 0.3859, 0.1775, 0.0791], ["H", "2i", 0.3952, 0.8109, 0.7574], ["H", "2i", 0.4043, 0.4432, 0.4293], ["O", "2i", 0.3284, 0.9015, 0.4494], ["O", "2i", 0.3534, 0.6559, 0.3943], ["N", "2i", 0.4537, 0.3303, 0.437], ["S", "2i", 0.453, 0.7545, 0.4323], ["Cl", "2i", 0.4444, 0.4335, 0.1547]], "relaxed_in": "r²SCAN+rVV10", "starting_structure": "a measured one from the Crystallography Open Database"}, "ground_state": {"method": "r²SCAN+rVV10", "program": "dft", "energy_above_hull_meV_per_atom": 173, "magnetic_order": "none"}, "notes_on_the_results": {"notes": ["By Löwdin's projections, Cl's p orbital along the axis of Vzz holds 1.32 electrons, and the two across it 1.96 each on average. These counts move charge from anions to cations, so they compare only between sites with like neighbours, and to about 0.03 electron. In our tests such counts followed large changes of a gradient, but not always those of about 10%.", "Where the asymmetry is near 1, Vzz's sign and axis say little.", "The remaining notes are on the crystal's structure and ground state.", "Its volume ends 8% smaller than in the measured structure from which it began. The calculation leaves out thermal and zero-point expansion."]}, "run_times": {"this_property": ["r²SCAN+rVV10 single point with electric field gradients (72 atoms, 72 k-points): 16 s on 16 vCPUs (AMD EPYC).", "r²SCAN+rVV10 single point (72 atoms, 72 k-points): 67 s on 16 vCPUs (Intel Xeon).", "Together these used 22 vCPU-minutes."]}}